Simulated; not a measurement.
{"formula": "Ti5Ga2Sn", "space_group": "I4/mcm", "property": "magnetic ordering temperature, exchange couplings and magnons", "method": {"name": "r²SCAN linear response, with a classical Monte Carlo", "program": "The DFT code and UppASD 6.0.2"}, "notes": ["The spins are turned slightly, with all the electrons free to relax, and the energy is mapped on E = −Σ J e·e over pairs of unit vectors, so a positive J favours parallel spins.", "The model leaves out anisotropy, which can hold a collinear order against a small gain.", "The Curie–Weiss temperature is much rougher than an ordering temperature, and can have the wrong sign where couplings compete.", "A coupling's neighbours are the number of such pairs that an atom of its first site has, on average.", "An element's sites are numbered as they come in the structure.", "The values leave out spin–orbit coupling.", "The remaining notes are on the crystal's structure and ground state.", "r²SCAN can give a metal moments that are too large, or that the real one lacks, and can choose the wrong order."], "caution": "Some of these results are doubtful; see the notes after them.", "structure": {"cell": {"a": 6.866, "c": 11.857}, "sites": [["Ti", "4c", 0, 0, 0], ["Ti", "16l", 0.1626, 0.6626, 0.1486], ["Ga", "8h", 0.3664, 0.8664, 0], ["Sn", "4a", 0, 0, 0.25]], "relaxed_in": "r²SCAN", "starting_structure": "a calculated one from the Alexandria database"}, "values": {"curie_temperature_K": null, "mean_field_temperature_K": 336, "curie_weiss_temperature_K": 336, "model_keeps_the_order": false, "magnon_bandwidth_meV": null, "mean_spins_with_what_they_induce_μB": {"Ti1": 1.28, "Ti2": 0.8}, "chief_couplings": [{"pair": "Ti2–Ti2", "distance_Å": 2.94, "neighbours": 1, "J_meV": 26.8}, {"pair": "Ti2–Ti2", "distance_Å": 3.16, "neighbours": 1, "J_meV": -4.4}, {"pair": "Ti2–Ti2", "distance_Å": 3.28, "neighbours": 2, "J_meV": -4.9}, {"pair": "Ti2–Ti2", "distance_Å": 3.52, "neighbours": 1, "J_meV": -1.1}, {"pair": "Ti2–Ti2", "distance_Å": 3.64, "neighbours": 4, "J_meV": -5.6}, {"pair": "Ti2–Ti2", "distance_Å": 4.73, "neighbours": 1, "J_meV": 5.5}, {"pair": "Ti1–Ti2", "distance_Å": 3.12, "neighbours": 8, "J_meV": 16.1}, {"pair": "Ti1–Ti2", "distance_Å": 4.9, "neighbours": 8, "J_meV": 6.2}, {"pair": "Ti1–Ti2", "distance_Å": 5.0, "neighbours": 8, "J_meV": 1.8}]}, "ground_state": {"method": "r²SCAN", "program": "dft", "energy_above_hull_meV_per_atom": 42, "magnetic_order": "ferromagnetic"}, "notes_on_the_results": {"notes": ["In this calculation it is a metal. The moment on Sn (0.12 μB) counts as induced, and not as a spin. Induced moments are by Hirshfeld's partitioning.", "All of one atom's couplings add up to: Ti1 +155, Ti2 +59.8 meV. The model fades them out between 12 and 24 Å, and each sum is of the faded ones, though the chief couplings are given whole.", "Cooled in UppASD, the model ends in a spiral or canted state, 0.21 meV per spin below this order. That gain is 0.5% of the cooled state's energy. In that state the Ti1–Ti2 pairs at 3.12 Å that are parallel in this order have a mean cosine of +0.90, and the Ti2–Ti2 pairs at 3.64 Å that are parallel in this order have a mean cosine of +0.61.", "In a classical Monte Carlo (UppASD) the cooled state orders at 190 K, against 336 K in mean field. Since that state isn't the collinear order that was calculated, only the mean-field figure, which is nearly the same for both, is given as a value. Pairs with the small moments of Ti2 carry 97% of the couplings. Such moments change their size as they turn, which the model leaves out, so the temperatures are rough.", "The response is on a k-mesh of 343 points, with a smearing of 0.1 eV.", "A metal's distant couplings converge slowly. In our test on 142 metals of up to 16 atoms, by the force theorem, a k-mesh 1.5 times as fine, with the couplings faded out by 36 Å, changed the mean-field temperature by a median 1%. It changed those stiffnesses and magnon speeds that we would give as values by a median 3%, and one in ten by over 14%, and it reversed the order's stability against small turns in 9 of the metals."]}, "run_times": {"this_property": ["r²SCAN single point (16 atoms, 75 k-points, spin-polarised, light settings): 41 s on 4 vCPUs (Intel Xeon).", "r²SCAN single point with exchange couplings (16 atoms, 7×7×7 k-mesh, spin-polarised): 26 min on 16 vCPUs (Intel Xeon).", "UppASD, classical Heisenberg Monte Carlo temperature scan with the model's ground state (10 spins and 10,328 couplings per cell, supercells of some thousands of spins): 7.9 min on 4 vCPUs (AMD EPYC).", "Together these used 7.4 vCPU-hours."]}}